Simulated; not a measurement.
{"formula": "BaHgNiF6", "space_group": "P-31c", "property": "effective masses", "method": {"name": "r²SCAN+U without spin–orbit coupling or phonons, as the bare bands' conductivity masses, averaged over each edge's carriers at 300 K", "program": "The DFT code and BoltzTraP2 26.3.1"}, "notes": ["A carrier's mass is the harmonic mean over directions.", "The distance to the next band is the least at one k-point, among the states within 0.1 eV of the edge.", "A density-of-states mass is that of one band with both spins which would hold as many carriers.", "Spin–orbit coupling on its heavy atoms can change the masses markedly.", "The moments are held in their order, which a real crystal may have lost at 300 K. Another order, even of nearly the same energy, can halve or double a heavy mass.", "Values are capped at 50 mₑ. A heavier mass is only rough, and the interpolation's noise can make it far too light.", "These masses can depend strongly on the U, and with the same U two codes differed by a quarter in one of our tests. Real carriers in such a crystal may hop as small polarons, which are left out.", "The remaining notes are on the crystal's structure and ground state.", "In our tests on five chlorides and bromides, the gap in r²SCAN with a U was up to 1.5 eV too narrow. We have tested no fluoride, whose gap may be several eV too narrow.", "r²SCAN+U can choose the wrong magnetic order, or give one to a crystal that really has none."], "caution": "Some of these results are doubtful; see the notes after them.", "values": {"electron_mass_mₑ": 0.75, "electron_masses_by_direction_mₑ": {"in the ab plane": 0.7, "along c": 0.87}, "electron_density_of_states_mass_mₑ": 0.54, "effective_density_of_conduction_states_at_300_K_per_cm3": 1e+19, "conduction_bottom_at": "Γ", "distance_to_the_next_conduction_band_of_its_spin_eV": 0.48, "distance_to_the_conduction_bottom_of_the_other_spin_eV": 0.04, "hole_mass_mₑ": 44, "hole_masses_by_direction_mₑ": {"in the ab plane": 35, "along c": "over 50"}, "hole_density_of_states_mass_mₑ": 31, "effective_density_of_valence_states_at_300_K_per_cm3": 4.3e+21, "valence_top_at": "L", "distance_to_the_next_valence_band_of_its_spin_eV": 0.0, "distance_to_the_valence_top_of_the_other_spin_eV": 0.07}, "structure": {"cell": {"a": 5.719, "c": 10.859}, "sites": [["Ba", "2b", 0, 0, 0], ["Hg", "2c", "1/3", "2/3", 0.25], ["Ni", "2d", "2/3", "1/3", 0.25], ["F", "12i", 0.0386, 0.3832, 0.6446]], "relaxed_in": "r²SCAN+U (U = 2.4 eV on Ni)", "starting_structure": "a calculated one from the Alexandria database"}, "ground_state": {"method": "r²SCAN+U", "program": "dft", "energy_above_hull_meV_per_atom": 55, "magnetic_order": "ferromagnetic", "kind_of_order_is_decided_in_this_method": false}, "notes_on_the_results": {"notes": ["Holes, whose edge lies at L: 35.3 mₑ in the ab plane and 86 along c, with a harmonic mean of 43.9. Their density-of-states mass, that of one band with both spins which would hold as many carriers as all their valleys do, is 31.1 mₑ. Two bands of one spin meet at the edge, to within 5 meV. The other spin's edge lies about 0.07 eV lower.", "The remaining notes are on the crystal's structure and ground state.", "The magnetic order is undecided, since the lowest states are too close to rank with confidence."], "on_the_method": {"known_error": "We have no test on magnets or on bands as narrow as its holes', whose masses depend strongly on the functional and the U, and whose real carriers often hop as small polarons."}}, "run_times": {"this_property": ["r²SCAN+U single point with band energies, 6 runs (18 atoms, 196 k-points, spin-polarised): from 27 s (bands at 1 k-point) to 61 s (bands at 320 k-points) on 16 vCPUs, summing to 3.9 min.", "BoltzTraP2, band interpolation and Boltzmann transport (18 atoms, 14 bands, 162 irreducible k-points): 9 s on 4 vCPUs (AMD EPYC).", "Together these used 64 vCPU-minutes."]}}